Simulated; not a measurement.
{"formula": "KVO3", "space_group": "Pbcm", "property": "the electronic and static permittivities, Born charges and optical vibrations at Γ", "method": {"name": "the dielectric response, starting from the crystal as relaxed in r²SCAN+D3", "program": "our DFT code", "run_in": "r²SCAN+D3", "as_run": ["Our DFT code calculated the response to a field and the vibrations at Γ by perturbation theory in r²SCAN+D3, for the relaxed crystal."], "by_quantity": ["birefringence: r²SCAN+D3, of the electrons alone, at long wavelengths; in size", "refractive index: r²SCAN+D3, of the electrons alone, at long wavelengths"], "in_general": "Perturbation theory gives the electronic permittivity and, except in most magnets, the Born charges. Where it can't take the ground state's functional, another stands in. Harmonic vibrations give the ions' part. Against measurements, r²SCAN's electronic permittivity was typically 5% off (HSE06's 2%), at worst 31% high or 66% low, and the top frequency 3%. Across 120 crystals, r²SCAN's static permittivity was typically 4% off below 20, and 21% above. Our DFT code gives the electrons' response and force constants. A repeat uses VASP. Our own scripts take slopes where runs give only forces or Berry phases, impose symmetry and sum rules, find the modes, and apply Gonze and Lee's formulas."}, "notes": ["Our DFT code calculated the response to a field and the vibrations at Γ by perturbation theory in r²SCAN+D3, for the relaxed crystal."], "values": {"electronic_permittivity": 3.21, "static_permittivity": 11.0, "refractive_index": 1.791, "birefringence": 0.124, "lowest_optical_vibration_at_Γ_in_cm⁻¹": 47, "highest_vibration_at_Γ_without_the_longitudinal_shift_in_cm⁻¹": 1003, "highest_vibration_at_Γ_with_the_longitudinal_shift_in_cm⁻¹": 1021}, "structure": {"cell": {"a": 5.129, "b": 10.587, "c": 5.622}, "sites": [["K", "4d", 0.0618, 0.1042, 0.25], ["V", "4d", 0.4733, 0.8405, 0.25], ["O", "4c", 0.413, 0.25, 0], ["O", "4d", 0.1527, 0.8506, 0.25], ["O", "4d", 0.398, 0.4816, 0.25]], "relaxed_in": "r²SCAN+D3", "starting_structure": "a measured one from the Crystallography Open Database"}, "notes_on_the_results": {"notes": ["Electronic permittivity ε∞, with the ions held: 2.94 along a, 3.29 along b and 3.38 along c, with a mean of 3.21. Well below the gap and above the vibrations, the mean gives a refractive index of 1.791, and the birefringence is 0.124.", "Born charges in e, as means over directions: K +1.25 (principal values +1.09, +1.24 and +1.43), V +3.82 (principal values +3.00, +3.89 and +4.57), O1 −2.22 (principal values −4.90, −0.91 and −0.86), O2 −1.36 (principal values −2.43, −0.89 and −0.76), O3 −1.49 (principal values −2.84, −0.90 and −0.73).", "Static permittivity, with the ions free and the cell held: 5.92 along a, 5.98 along b and 21.0 along c, with a mean of 11.0. Of the 7.77 that the ions add to the mean, 4.98 comes from the vibration at 47 cm⁻¹ (kinetic energy 52% K and 42% O) and 0.73 from that at 687 cm⁻¹ (81% O and 19% V). The polar vibrations' mean frequency, weighted by what each adds and taken over inverse squares, is 58 cm⁻¹.", "Optical vibrations at Γ, without the longitudinal shift, run from 47 to 1003 cm⁻¹, and number 57. The lowest one's kinetic energy is 52% K and 42% O, and the highest one's 75% O and 24% V. With the field that a long polar wave brings, the highest frequency in any direction is 1021 cm⁻¹, and that vibration's kinetic energy is 69% O and 31% V."]}, "run_times": {"this_calculation": ["Our DFT code, r²SCAN+D3 DFPT Γ-point phonons, permittivity and Born charges with their ground state (20 atoms, 36 k-points, further k-points of its own for the field's response): 27 s on 16 vCPUs (AMD EPYC)."]}}